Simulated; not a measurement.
{"film": "amorphous In–Ga–Zn oxide (In:Ga:Zn = 1:3:6)", "defect": "one added H", "method": "Plane-wave PAW DFT in VASP 6.6.1, with the potentials In_d, Ga_d_GW, Zn, O and H, at 450 eV, in a periodic amorphous cell of about 72 metal atoms, made self-consistent at the one k-point (¼, ¼, ¼). Each run begins with a rough one in PBEsol, which in a charged cell gives a BRMIX warning, as it starts from neutral atoms. Every run is a single point at a structure that r²SCAN relaxed in our DFT code, in a cell that a learned potential had quenched. A defect's structure is a minimum from a search about one site. It needn't be the lowest there, nor its charge the stable one. The cell has one defect for about 100 O, and a uniform background cancels any charge. Its O are matched to the perfect film's by the least movement, which also names any vacant site, and a distance from the defect is from the nearest of that site and its H. r²SCAN and LAK are meta-GGAs, and HSE06 is a screened hybrid. A quadrupole coupling, as NMR sees it, is C_Q = eQV_zz/h, where V_zz is the largest principal value in size of the electric field gradient at the nucleus, with the atoms at rest and no spin. η is that tensor's asymmetry, from 0 to 1, and near 1 the sign of C_Q means little. Q is 2.85783 for ²H, −25.58 for ¹⁷O, 772 for ¹¹⁵In, 107 for ⁷¹Ga and 122 for ⁶⁷Zn, in mb (Pyykkö, Mol. Phys. 116, 1328, 2018), the last good to 8%. The cores are frozen, so their polarisation is left out. The atoms described are any H, any hydroxyl's O, the nearest metal to any H on metal and, where electrons are trapped, the nearby metal or pair of metals whose spheres gain most s electrons in r²SCAN. Beside an H, those must also match the metals that hold the electrons in our DFT code. If that leaves no O or no metal, the most changed one is added, which is that within 4 Å whose 1s level the defect moves most, up or down. In, Ga and Zn count as bonded to O within 2.65, 2.35 and 2.5 Å, and to H within 2.45, 2.2 and 2.25, and H to O within 1.3.", "film's_making": "The film is modelled by 8 cubic, periodic and stoichiometric cells of 154 atoms, with no surface and no hydrogen of their own. A learned potential cooled each from a melt, at 10 K/ps from 1,900 to 700 K, at no pressure. r²SCAN relaxed the cells to zero pressure, though a cube keeps a shear stress of about 1 GPa, and aged them: it put a vacancy (neutral, and +2) or a proton at each O, or a hydride beside each metal atom, relaxed, undid that and relaxed again, and kept any form that was over 0.04 eV lower with no O–O or metal–metal bond. A wider search can still find lower ones. A sputtered or ALD film isn't made so, and its structure may differ.", "known_errors": "Against PySCF's r²SCAN with all electrons in 11 small molecules, the gradients at In, Ga and Zn were on average 10 to 12% too small with the usual potentials, and 2 to 4% with semicore ones, which free the next s and p shells. With either they were about 4% too small at O, and 3% too large at H. In four cells of amorphous InGaZnO₄, semicore potentials raised In's by 10%, Ga's by 9% and Zn's by 4%. No value here is corrected for that. In five defects' cells with the usual potentials, a cutoff of 600 eV or four k-points moved an element's in r²SCAN by under 1% on average. No larger cell was tried, and no second code has repeated a film.", "lab_check": "Against seven measured couplings of Zn, Ga and O in crystalline oxides and hydroxides, r²SCAN's median miss was 20%, which misses our bar of 15%, LAK's 20% and HSE06's 18%. r²SCAN's were 20 to 26% too small at three Ga, 43% at the one Zn, and up to 17% too large at three O. With semicore potentials, which we tried afterwards, its median miss was 18%. We found none at In or H, or in a film.", "series": "Quadrupole couplings: added H atoms in amorphous In–Ga–Zn oxide (In:Ga:Zn = 1:3:6)", "cell": {"name": "cell 1, site 88", "atoms_with_no_defect": "In7 Ga21 Zn42 O84", "side_Å": 12.53, "film's_density_g/cm³": 5.44}, "charge": "+1", "hydrogen_is": "a hydroxyl", "atoms_within_4_Å_of_the_defect_or_described_below,_by_their_numbers_in_this_cell,_xyz_in_Å": "H 154: 0.00 0.00 0.00; O 129: -0.32 -0.61 -0.72; O 91: 0.57 0.64 1.56; Zn 55: 1.11 -2.02 -0.83; Zn 65: -0.09 -1.00 2.26; Zn 44: -1.08 0.37 -2.21; Zn 30: -2.27 -1.34 -0.17; Ga 26: -0.03 2.41 1.46; O 117: -1.60 -1.96 1.55; O 122: -1.62 2.07 -1.84; O 99: 1.00 -3.09 0.75; O 88: -0.17 3.51 0.02; O 78: 3.30 1.09 -0.96; Zn 35: 2.32 1.15 2.58; O 137: 1.67 -0.02 -3.39; O 120: 2.99 -1.91 -1.36; O 152: -3.72 -0.38 0.68; Ga 23: 3.14 -0.26 -2.17; O 92: -1.68 2.57 2.30; Ga 8: -0.29 3.35 -1.87; O 128: 1.33 2.70 -2.53; Zn 40: -0.87 -3.70 1.03; O 70: 0.75 -2.90 -2.56; Zn 46: -3.35 1.11 1.87", "nuclei": [{"nucleus": "²H of atom 154", "is": "a hydroxyl's H", "neighbours_(and_how_many_O_each_metal_has)": "nearest O at 0.994 and 1.78 Å; its O has Zn at 1.94 Å (3 O), Zn at 2.01 Å (4 O), Zn at 2.15 Å (4 O)", "C_Q_MHz": {"r²SCAN": 0.21, "LAK": 0.209, "HSE06": 0.211}, "η": {"r²SCAN": 0.04, "LAK": 0.04, "HSE06": 0.04}}, {"nucleus": "¹⁷O of atom 129", "is": "a hydroxyl's O", "neighbours_(and_how_many_O_each_metal_has)": "Zn at 1.94 Å (3 O), Zn at 2.01 Å (4 O), Zn at 2.15 Å (4 O); H at 0.994 Å", "from_the_defect_Å": 0.99, "in_the_perfect_film": "Zn at 1.83 Å (3 O), Zn at 1.90 Å (4 O), Zn at 1.96 Å (4 O)", "moved_from_there_Å": 0.23, "in_the_perfect_film_in_r²SCAN": {"C_Q_MHz": 4.37, "η": 0.77}, "C_Q_MHz": {"r²SCAN": -4.49, "LAK": -4.71, "HSE06": -4.57}, "η": {"r²SCAN": 0.81, "LAK": 0.72, "HSE06": 0.81}}, {"nucleus": "⁶⁷Zn of atom 44", "is": "the most changed metal within 4 Å", "neighbours": "O at 1.82, 1.91 and 1.94 Å; nearest metal Zn at 2.87 Å", "from_the_defect_Å": 2.49, "in_the_perfect_film": "O at 1.83, 1.83 and 2.01 Å; nearest metal Zn at 2.79 Å", "moved_from_there_Å": 0.25, "in_the_perfect_film_in_r²SCAN": {"C_Q_MHz": 55.8, "η": 0.56}, "C_Q_MHz": {"r²SCAN": 54.9, "LAK": 55.6, "HSE06": 55.6}, "η": {"r²SCAN": 0.4, "LAK": 0.39, "HSE06": 0.45}}], "other_atoms_within_4_Å": {"columns": "the atom (and its neighbours), its distance from the defect in Å, C_Q in MHz in the perfect film in r²SCAN, the same here in r²SCAN, LAK and HSE06, and η here in r²SCAN", "rows": ["O 91 (GaZn2) 1.78 5.13 -3.66 -3.40 -3.83 0.88", "Zn 55 (4 O) 2.45 24.6 20.3 20.7 20.4 0.57", "Zn 65 (3 O) 2.47 45.1 51.3 52.4 51.9 0.16", "Zn 30 (4 O) 2.64 25.2 28.5 28.8 29.0 0.53", "Ga 26 (4 O) 2.81 22.4 20.2 20.1 20.9 0.52", "O 117 (Zn4) 2.97 2.76 2.21 -2.21 2.23 1.00", "O 122 (GaZn2) 3.21 5.63 5.07 4.83 5.19 0.42", "O 99 (Zn4) 3.33 1.65 1.75 1.72 1.74 0.47", "O 88 (Ga2Zn) 3.51 4.89 4.89 4.57 5.06 0.67", "O 78 (GaZn2) 3.61 -4.53 -4.47 -4.25 -4.63 0.85", "Zn 35 (5 O) 3.65 -21.2 -14.0 -14.3 -14.6 0.78", "O 137 (InGa2) 3.78 5.37 5.37 4.95 5.61 0.18", "O 120 (GaZn3) 3.80 2.65 2.51 2.29 2.67 0.74", "O 152 (Zn4) 3.80 3.20 3.25 3.05 3.33 0.56", "Ga 23 (4 O) 3.82 12.9 13.4 13.5 14.1 0.53", "O 92 (Ga2Zn2) 3.84 -2.04 -2.25 -2.04 -2.42 0.42", "Ga 8 (5 O) 3.85 20.7 -18.5 18.5 -19.2 0.99", "O 128 (Ga2Zn) 3.93 5.52 5.53 5.16 5.74 0.38", "Zn 40 (4 O) 3.94 -14.4 14.8 15.1 15.2 0.76", "O 70 (InZn3) 3.94 -3.54 -3.57 -3.33 -3.81 0.09", "Zn 46 (4 O) 4.00 36.3 36.8 37.3 37.2 0.42"]}, "run_times": ["r²SCAN ground state, with core levels and field gradients, in VASP, 2 runs (154 to 155 atoms): 353 to 414 s each on 16 vCPUs (AMD EPYC, Intel Xeon).", "LAK ground state, with core levels and field gradients, in VASP (155 atoms): 923 s on 16 vCPUs (AMD EPYC).", "HSE06 ground state, with core levels and field gradients, in VASP (155 atoms): 2,246 s on 16 vCPUs (Intel Xeon)."]}